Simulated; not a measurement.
{"formula": "Y3Ag3ZrTe8", "space_group": "R-3m", "property": "Bader charges", "method": {"name": "r²SCAN+rVV10, with Bader's analysis of the density", "program": "our DFT code", "known_error": "In our tests on over 100 crystals, our DFT code's and VASP's mean charges of an element differed by 0.01 e in the median, and by about 0.3 e at most, in perchlorates, where our DFT code's match a calculation with all the electrons."}, "notes": ["A Bader charge is not an oxidation state: in a salt it's usually smaller, and in an alloy it also counts how the atoms share the space.", "Our own script averages the atoms' charges, and gives any maximum of the density on a bond between two like atoms of a non-metal or metalloid to those atoms.", "The values leave out spin–orbit coupling.", "The remaining notes are on the crystal's structure and ground state.", "r²SCAN+rVV10 puts Cu's and Ag's filled d levels too high, so such a compound's gap is typically 0.6 to 1.1 eV too narrow, and can close.", "With spin–orbit coupling a gap in r²SCAN+rVV10 is usually too narrow, so it needn't be nearer the real one than the gap without."], "values": {"mean_charges_e": {"Ag": 0.32, "Y": 1.84, "Zr": 1.86, "Te": -1.04}, "mean_basin_volumes_Å3": {"Ag": 20.6, "Y": 16.4, "Zr": 15.4, "Te": 40.6}}, "structure": {"cell": {"a": 8.616, "c": 21.084}, "sites": [["Ag", "9d", 0.5, 0, 0.5], ["Y", "9e", 0.5, 0, 0], ["Zr", "3a", 0, 0, 0], ["Te", "6c", 0, 0, 0.2474], ["Te", "18h", 0.1605, 0.8395, 0.082]], "relaxed_in": "r²SCAN+rVV10", "starting_structure": "a calculated one from the Alexandria database"}, "ground_state": {"method": "r²SCAN+rVV10", "program": "our DFT code", "energy_above_hull_meV_per_atom": 72, "magnetic_order": "none"}, "run_times": {"this_property": ["Our DFT code, r²SCAN+rVV10 single point with Bader charges (15 atoms, 108 k-points): 44 s on 4 vCPUs (AMD EPYC)."]}}